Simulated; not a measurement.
{"formula": "Y3RhPt2Ga2Sn", "space_group": "Amm2", "property": "Bader charges", "method": {"name": "r²SCAN, with Bader's analysis of the density", "program": "our DFT code", "known_error": "In our tests on over 100 crystals, our DFT code's and VASP's mean charges of an element differed by 0.01 e in the median, and by about 0.3 e at most, in perchlorates, where our DFT code's match a calculation with all the electrons."}, "notes": ["A Bader charge is not an oxidation state: in a salt it's usually smaller, and in an alloy it also counts how the atoms share the space.", "Our own script averages the atoms' charges, and gives any maximum of the density on a bond between two like atoms of a non-metal or metalloid to those atoms.", "Electrons between the atoms, as in an electride, count as an atom's unless the density has a maximum there.", "The values leave out spin–orbit coupling."], "structure": {"cell": {"a": 3.757, "b": 12.857, "c": 7.469}, "sites": [["Y", "2a", 0, 0, 0], ["Y", "4d", 0, 0.2078, 0.4006], ["Rh", "2a", 0, 0, 0.6178], ["Pt", "4e", 0.5, 0.1682, 0.1022], ["Ga", "4e", 0.5, 0.1277, 0.7293], ["Sn", "2b", 0.5, 0, 0.3544]], "relaxed_in": "r²SCAN", "starting_structure": "a calculated one from the Open Quantum Materials Database"}, "values": {"mean_charges_e": {"Y": 1.73, "Rh": -1.25, "Pt": -1.84, "Ga": -0.07, "Sn": -0.11}, "mean_basin_volumes_Å3": {"Y": 14.7, "Rh": 21.8, "Pt": 27.6, "Ga": 18.1, "Sn": 23.1}}, "ground_state": {"method": "r²SCAN", "program": "our DFT code", "energy_above_hull_meV_per_atom": 22, "magnetic_order": "none"}, "run_times": {"this_property": ["Our DFT code, r²SCAN single point with Bader charges (9 atoms, 480 k-points): 38 s on 4 vCPUs (AMD EPYC)."]}}